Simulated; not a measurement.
{"property": "hyperfine couplings of a paramagnetic defect, as ESR and ENDOR would see them", "host": "wurtzite GaN", "formula": "GaN", "defect": "Zn on a site of Ga next to Zn on a site of Ga", "symbol": "Zn_Ga–Zn_Ga", "charge": -1, "spin_S": "1/2", "method": "Every coupling is calculated by DFT, and not measured, in the plane-wave PAW program VASP 6.6.1 (a patched build), with the tensors as in Szász, Hornos, Marsman and Gali (Phys. Rev. B 88, 075202). Each is under its method's name: the screened hybrid HSE06; DD-PBE0, an unscreened hybrid with a share of 1/ε∞ = 0.184 of exact exchange (with ε∞ from r²SCAN in our DFT code); the meta-GGA r²SCAN; or the GGA PBEsol. With less exact exchange a trapped carrier tends to spread further. The cell has 156 sites, on r²SCAN's lattice from our DFT code, with the Γ point alone, a cutoff of 405 eV and the PAW files Ga_d_GW, N and Zn_GW. The starting structure and the spin came from an earlier search over sites, shapes and spins, in r²SCAN and HSE06 in our DFT code. HSE06 relaxed it at that spin, aiming at forces under 0.05 eV/Å. Each method was then made self-consistent at that one structure and spin, from HSE06's orbitals. To show the one k-point's error, which is probably smaller in the hybrids, PBEsol was also run on a 2×2×2 Monkhorst–Pack mesh. The contact term includes VASP's perturbative term for the core's polarisation at N, which VASP finds with a GGA's potential in every method. It leaves out the frozen core's polarisation at Ga and Zn. The calculation is scalar-relativistic, with no spin–orbit coupling, and so has no g shift and no orbital term. It has no vibrations either. Nuclear spins, moments and abundances are from EasySpin's table, after Stone (IAEA INDC(NDS)-0658 and 0650). For Zn the quadrupole moment is from Stone's later table (INDC(NDS)-0833).", "lab_check": "For nuclei other than transition-metal guests' own, the method passed its check against 73 measured couplings of 45 centres: HSE06's median error in a coupling's size was 7%, with 65 within 30%. DD-PBE0's was 7%, r²SCAN's 10% and PBEsol's 19%. HSE06's median error in 16 measured quadrupole couplings' sizes was 8%, and 58 of 71 centres had the point group of their source's model. Signs weren't checked, and many of the measured values were read from abstracts or from others' tables. Another 8 measured centres have no finished calculation.", "known_error": "In tests in HSE06 on a few centres, the largest coupling of the atom with the most spin changed by up to 7% in a cell twice as large (5 centres, in SiC, AlN, Si₃N₄ and HfO₂), by up to 3% with a higher cutoff and finer grids (9 centres), and by under 1% when relaxed further (10). In the first two of those tests, weaker couplings changed by up to 11% and 6%. All of those were at the Γ point. For five more centres in smaller cells of InGaZnO₄, In₂O₃ and ZnO, three of them at a mean-value point, the higher cutoff and finer grids changed none by over 4%. In narrower gaps the spin reaches further, and the errors are larger: for Se⁺ in Si, in PBEsol, 512 sites on a mesh changed the nearest Si's coupling by about 20%, and a weaker one by over a factor of two. Each PAW file was tested on a few small radicals or free ions, against all-electron X2C in PySCF in the same functional, with the coupling's operator by our own code. Each isotope below has VASP's error in a for the worst test with s-like spin, and for the worst with pure p or d spin, whose a comes from polarisation alone, where there was such a test. Those errors are percentages of the all-electron HSE06 value, and a positive one lies on the side away from zero. With p or d spin, much of r²SCAN's and PBEsol's difference from HSE06 in a is this error in the core's treatment, so b and the atoms' spins compare the functionals more fairly. The field gradients weren't tested in that way. Quadrupole couplings of B, Zn, Ga, Ge and In may be somewhat off. Searching 61 defects again, with three times the random moves, found a lower state at 7 of their 183 stable charges (4%).", "definitions": "Couplings are for H = S·A·I, with the state's whole spin S, and include the sign of the isotope's magnetic moment. The isotropic part a is the contact term. The axial part b is half of the dipolar principal value of largest size, so an axial tensor has a + 2b along its axis and a − b across it. At g = 2, 28.0 MHz splits a line by 1 mT. Vzz is the electric field gradient's principal value of largest size, and η is |Vxx − Vyy|/|Vzz|. In the methods other than HSE06, b and Vzz are from the principal values whose axes lie nearest to HSE06's. An atom's spin is the net spin, in electrons, of all the space that is nearer to it than to any other atom, so a vacancy's is shared among its neighbours. The parts by angular momentum are those within its PAW sphere, which misses much of a diffuse orbital and can take in some of a neighbour's. Places are in Å from the defect's middle. They and the axes are in the Cartesian frame of the primitive cell below. A small v is a vacancy.", "notes": ["The a of Zn is rough here, as it leaves out the core's polarisation. VASP's term for that is 13% of it in PBEsol."], "structure_in_HSE06": {"in_words": "One Zn lies on a 4-fold site of Ga, with 4 N at 1.99 to 2.06 Å. One Zn lies on a 4-fold site of Ga, with 4 N at 1.99 to 2.07 Å. Those two atoms are 3.21 Å apart.", "atoms_as_element_x_y_z_spin": ["Zn -1.61 0.00 0.00 0.04", "Zn 1.61 0.00 0.00 0.04", "N 1.58 1.86 -0.71 0.01", "N -1.59 1.86 -0.71 0.01", "N 1.59 -0.06 2.00 0.01", "N -1.59 -0.06 2.00 0.01", "N 3.20 -1.01 -0.70 0.10", "N -3.20 -1.01 -0.71 0.10", "N 0.00 -1.06 -0.75 0.57"]}, "spin_on_all_atoms_by_element": {"HSE06": {"Ga": -0.01, "N": 0.94, "Zn": 0.07}, "DD-PBE0": {"Ga": -0.01, "N": 0.94, "Zn": 0.08}, "r²SCAN": {"Ga": -0.01, "N": 0.93, "Zn": 0.08}, "PBEsol": {"Ga": 0.01, "N": 0.91, "Zn": 0.08}, "PBEsol on the mesh": {"Ga": 0.01, "N": 0.89, "Zn": 0.09}}, "isotopes": {"⁶⁷Zn": {"I": "5/2", "γ/2π_MHz/T": 2.669, "Q_barn": 0.122, "natural_abundance_percent": 4.1, "tests_on_radicals": {"with s-like spin": {"all_electron_a_in_HSE06_MHz": 577, "VASP's_error_percent": {"HSE06": -2, "r²SCAN": -1, "PBEsol": 0}}, "VASP's_error_in_b_in_HSE06_percent": 3}}, "⁶⁹Ga": {"I": "3/2", "γ/2π_MHz/T": 10.248, "Q_barn": 0.171, "natural_abundance_percent": 60.108, "tests_on_radicals": {"with s-like spin": {"all_electron_a_in_HSE06_MHz": 1783, "VASP's_error_percent": {"HSE06": -1, "r²SCAN": -3, "PBEsol": 0}}, "with pure p spin": {"all_electron_a_in_HSE06_MHz": -310, "VASP's_error_percent": {"HSE06": 22, "r²SCAN": 31, "PBEsol": 5}}, "VASP's_error_in_b_in_HSE06_percent": -2}}, "¹⁴N": {"I": "1", "γ/2π_MHz/T": 3.078, "Q_barn": 0.02044, "natural_abundance_percent": 99.632, "tests_on_radicals": {"with s-like spin": {"all_electron_a_in_HSE06_MHz": 127, "VASP's_error_percent": {"HSE06": 2, "r²SCAN": 13, "PBEsol": 5}}, "with pure p spin": {"all_electron_a_in_HSE06_MHz": 26.2, "VASP's_error_percent": {"HSE06": 6, "r²SCAN": 67, "PBEsol": 22}}, "VASP's_error_in_b_in_HSE06_percent": 3}}}, "about_the_shells": "No symmetry was imposed on the runs. The approximate point group has those of the crystal's operations that keep the nearby atoms within 0.07 Å (0.2 Å in a flexible network, if its bonds match), and the main spins and their couplings within 15%, in HSE06 or on a mesh if one was run. Spins and tensors are averaged over it, since the supercell and its k-point often have less symmetry than the defect. Where they split like nuclei by more than that, the group found is too low. A shell is the nuclei of one element that lie about as far from the defect's middle and whose principal values match within about 5% of the largest, by symmetry or by chance. Its values are their mean, and its place, neighbours and axis are those of one of them. Only the defect's own atoms, those with the most spin and the most strongly coupled are given, and none that lies nearly as close to the defect's image in the next cell. The values are for one frozen structure, whose spin can be gathered on fewer atoms than ESR finds. A real centre that hops or tunnels between like distortions shows their average, and one on another of the host's sites may differ.", "approximate_point_group": "Cs", "shells": [{"nucleus": "⁶⁷Zn", "count": 2, "role": "the defect's own", "place_Å": "-1.61 0.00 0.00", "from_the_nearest_atom_with_the_most_spin_Å": 2.06, "neighbours": "4 N at 1.99 to 2.06 Å", "spin_on_each_atom": {"HSE06": 0.036, "DD-PBE0": 0.038, "r²SCAN": 0.04, "PBEsol": 0.042, "PBEsol on the mesh": 0.045}, "spin_in_its_sphere_in_HSE06": {"s": -0.008, "p": 0.013, "d": 0.035}, "isotropic_a_MHz": {"HSE06": -37.4, "DD-PBE0": -34.6, "r²SCAN": -32.5, "PBEsol": -16.6, "PBEsol on the mesh": -17.8}, "axial_b_MHz": {"HSE06": 6.24, "DD-PBE0": 6.04, "r²SCAN": 5.55, "PBEsol": 4.7, "PBEsol on the mesh": 5.06}, "principal_values_in_HSE06_MHz": [-47.5, -39.7, -24.9], "axis_of_b_in_HSE06": "0.84 -0.45 -0.31", "quadrupole_coupling_eQVzz/h_MHz": {"HSE06": 20.1, "DD-PBE0": 19.1, "r²SCAN": 17.2, "PBEsol": 14.7, "PBEsol on the mesh": 15.6}, "η_in_HSE06": 0.52}, {"nucleus": "⁶⁹Ga", "count": 1, "place_Å": "0.00 -2.85 -0.04", "from_the_nearest_atom_with_the_most_spin_Å": 1.92, "neighbours": "4 N at 1.92 to 1.95 Å", "spin_on_each_atom": {"HSE06": -0.005, "DD-PBE0": -0.004, "r²SCAN": -0.004, "PBEsol": -0.001, "PBEsol on the mesh": -0.001}, "spin_in_its_sphere_in_HSE06": {"s": -0.005, "p": -0.01, "d": 0.008}, "isotropic_a_MHz": {"HSE06": -86.2, "DD-PBE0": -78.8, "r²SCAN": -77.4, "PBEsol": -53.6, "PBEsol on the mesh": -55.3}, "axial_b_MHz": {"HSE06": -1.55, "DD-PBE0": -1.57, "r²SCAN": -1.78, "PBEsol": -1.8, "PBEsol on the mesh": -1.76}, "principal_values_in_HSE06_MHz": [-89.3, -85.1, -84.2], "axis_of_b_in_HSE06": "0.00 -0.47 0.88", "quadrupole_coupling_eQVzz/h_MHz": {"HSE06": -5.32, "DD-PBE0": -6.07, "r²SCAN": -7.47, "PBEsol": -8.89, "PBEsol on the mesh": -8.31}, "η_in_HSE06": 0.47}, {"nucleus": "⁶⁹Ga", "count": 1, "place_Å": "0.00 -0.98 -2.67", "from_the_nearest_atom_with_the_most_spin_Å": 1.93, "neighbours": "4 N at 1.93 to 1.95 Å", "spin_on_each_atom": {"HSE06": -0.004, "DD-PBE0": -0.003, "r²SCAN": -0.004, "PBEsol": 0.0, "PBEsol on the mesh": 0.0}, "spin_in_its_sphere_in_HSE06": {"s": -0.005, "p": -0.01, "d": 0.008}, "isotropic_a_MHz": {"HSE06": -84.5, "DD-PBE0": -77.3, "r²SCAN": -75.5, "PBEsol": -51.7, "PBEsol on the mesh": -54.0}, "axial_b_MHz": {"HSE06": -1.7, "DD-PBE0": -1.73, "r²SCAN": -1.89, "PBEsol": -1.93, "PBEsol on the mesh": -1.92}, "principal_values_in_HSE06_MHz": [-87.9, -83.2, -82.3], "axis_of_b_in_HSE06": "0.00 0.65 0.76", "quadrupole_coupling_eQVzz/h_MHz": {"HSE06": -3.12, "DD-PBE0": -3.59, "r²SCAN": -4.67, "PBEsol": -6.21, "PBEsol on the mesh": -5.72}, "η_in_HSE06": 0.69}, {"nucleus": "¹⁴N", "count": 1, "role": "the one with the most spin in HSE06", "place_Å": "0.00 -1.06 -0.75", "neighbours": "2 Ga at 1.92 to 1.93 Å and 2 Zn at 2.06 to 2.07 Å", "spin_on_each_atom": {"HSE06": 0.574, "DD-PBE0": 0.521, "r²SCAN": 0.441, "PBEsol": 0.334, "PBEsol on the mesh": 0.358}, "spin_in_its_sphere_in_HSE06": {"s": 0.014, "p": 0.387}, "isotropic_a_MHz": {"HSE06": 19.1, "DD-PBE0": 16.5, "r²SCAN": 29.4, "PBEsol": 9.93, "PBEsol on the mesh": 10.7}, "core's_part_of_a_in_HSE06_MHz": -28.2, "axial_b_MHz": {"HSE06": 27.5, "DD-PBE0": 25.2, "r²SCAN": 21.6, "PBEsol": 15.8, "PBEsol on the mesh": 16.9}, "principal_values_in_HSE06_MHz": [74.1, -8.5, -8.4], "axis_of_b_in_HSE06": "1.00 0.00 0.00", "quadrupole_coupling_eQVzz/h_MHz": {"HSE06": 4.11, "DD-PBE0": 3.67, "r²SCAN": 2.91, "PBEsol": 1.99, "PBEsol on the mesh": 2.19}, "η_in_HSE06": 0.26}, {"nucleus": "¹⁴N", "count": 2, "place_Å": "3.20 -1.01 -0.70", "from_the_nearest_atom_with_the_most_spin_Å": 3.21, "neighbours": "3 Ga at 1.92 to 1.93 Å and 1 Zn at 2.02 Å", "spin_on_each_atom": {"HSE06": 0.1, "DD-PBE0": 0.105, "r²SCAN": 0.106, "PBEsol": 0.101, "PBEsol on the mesh": 0.108}, "spin_in_its_sphere_in_HSE06": {"s": 0.004, "p": 0.072}, "isotropic_a_MHz": {"HSE06": 8.97, "DD-PBE0": 8.32, "r²SCAN": 10.8, "PBEsol": 6.7, "PBEsol on the mesh": 7.07}, "core's_part_of_a_in_HSE06_MHz": -5.29, "axial_b_MHz": {"HSE06": 5.24, "DD-PBE0": 5.46, "r²SCAN": 5.49, "PBEsol": 5.01, "PBEsol on the mesh": 5.29}, "principal_values_in_HSE06_MHz": [19.5, 3.74, 3.72], "axis_of_b_in_HSE06": "0.97 -0.20 -0.14", "quadrupole_coupling_eQVzz/h_MHz": {"HSE06": 0.48, "DD-PBE0": 0.48, "r²SCAN": 0.45, "PBEsol": 0.39, "PBEsol on the mesh": 0.38}, "η_in_HSE06": 0.91}, {"nucleus": "⁶⁹Ga", "count": 2, "place_Å": "-3.18 -2.81 -0.04", "from_the_nearest_atom_with_the_most_spin_Å": 3.69, "neighbours": "4 N at 1.92 to 1.96 Å", "spin_on_each_atom": {"HSE06": -0.002, "DD-PBE0": -0.002, "r²SCAN": -0.002, "PBEsol": -0.001, "PBEsol on the mesh": -0.001}, "spin_in_its_sphere_in_HSE06": {"s": -0.001, "p": -0.002, "d": 0.001}, "isotropic_a_MHz": {"HSE06": -18.4, "DD-PBE0": -18.9, "r²SCAN": -23.4, "PBEsol": -18.9, "PBEsol on the mesh": -19.1}, "axial_b_MHz": {"HSE06": 0.39, "DD-PBE0": 0.4, "r²SCAN": 0.49, "PBEsol": 0.53, "PBEsol on the mesh": 0.52}, "principal_values_in_HSE06_MHz": [-19.0, -18.6, -17.6], "axis_of_b_in_HSE06": "0.94 0.33 -0.06", "quadrupole_coupling_eQVzz/h_MHz": {"HSE06": -8.87, "DD-PBE0": -8.76, "r²SCAN": -8.71, "PBEsol": -8.76, "PBEsol on the mesh": -8.55}, "η_in_HSE06": 0.2}, {"nucleus": "⁶⁹Ga", "count": 2, "place_Å": "3.18 -0.98 -2.63", "from_the_nearest_atom_with_the_most_spin_Å": 3.7, "neighbours": "4 N at 1.92 to 1.95 Å", "spin_on_each_atom": {"HSE06": -0.002, "DD-PBE0": -0.002, "r²SCAN": -0.002, "PBEsol": -0.001, "PBEsol on the mesh": -0.001}, "spin_in_its_sphere_in_HSE06": {"s": -0.001, "p": -0.002, "d": 0.001}, "isotropic_a_MHz": {"HSE06": -17.4, "DD-PBE0": -17.9, "r²SCAN": -21.9, "PBEsol": -17.8, "PBEsol on the mesh": -18.1}, "axial_b_MHz": {"HSE06": 0.36, "DD-PBE0": 0.34, "r²SCAN": 0.42, "PBEsol": 0.43, "PBEsol on the mesh": 0.41}, "principal_values_in_HSE06_MHz": [-18.0, -17.5, -16.7], "axis_of_b_in_HSE06": "0.97 -0.07 -0.23", "quadrupole_coupling_eQVzz/h_MHz": {"HSE06": -6.61, "DD-PBE0": -6.53, "r²SCAN": -6.48, "PBEsol": -6.71, "PBEsol on the mesh": -6.43}, "η_in_HSE06": 0.16}, {"nucleus": "⁶⁹Ga", "count": 2, "place_Å": "4.75 -0.06 -0.04", "from_the_nearest_atom_with_the_most_spin_Å": 4.91, "neighbours": "4 N at 1.93 to 1.96 Å", "spin_on_each_atom": {"HSE06": 0.003, "DD-PBE0": 0.003, "r²SCAN": 0.003, "PBEsol": 0.004, "PBEsol on the mesh": 0.004}, "spin_in_its_sphere_in_HSE06": {"p": 0.002, "d": 0.003}, "isotropic_a_MHz": {"HSE06": -11.9, "DD-PBE0": -12.7, "r²SCAN": -18.2, "PBEsol": -9.66, "PBEsol on the mesh": -9.76}, "axial_b_MHz": {"HSE06": 2.77, "DD-PBE0": 2.87, "r²SCAN": 2.65, "PBEsol": 2.6, "PBEsol on the mesh": 2.82}, "principal_values_in_HSE06_MHz": [-15.1, -14.3, -6.4], "axis_of_b_in_HSE06": "0.74 0.57 0.37", "quadrupole_coupling_eQVzz/h_MHz": {"HSE06": -5.48, "DD-PBE0": -5.45, "r²SCAN": -5.71, "PBEsol": -6.01, "PBEsol on the mesh": -5.69}, "η_in_HSE06": 0.38}], "agreement_between_methods": {"about": "Each is against HSE06. The overlap is 1 − Σ|s − s′|/Σ(|s| + |s′|) over all atoms, and is 1 where their spins are the same. The counts and the mean are over the shells above that have a principal value of 5 MHz or more in HSE06, and the mean is of the changes' sizes, in the principal value whose axis lies nearest to that of HSE06's largest.", "DD-PBE0": {"overlap_of_the_atoms'_spins": 0.95, "shells_with_the_same_sign_of_a": "8 of 8", "same_strongest_shell": true, "mean_change_in_the_largest_principal_value_percent": 6}, "r²SCAN": {"overlap_of_the_atoms'_spins": 0.87, "shells_with_the_same_sign_of_a": "8 of 8", "same_strongest_shell": true, "mean_change_in_the_largest_principal_value_percent": 17}, "PBEsol": {"overlap_of_the_atoms'_spins": 0.77, "shells_with_the_same_sign_of_a": "8 of 8", "same_strongest_shell": true, "mean_change_in_the_largest_principal_value_percent": 24}}, "host_crystal": {"space_group": "P6_3mc", "primitive_cell_Å": ["3.1839 0.0000 0.0000", "-1.5920 2.7574 0.0000", "0.0000 0.0000 5.1846"], "supercell_matrix": [[3, -1, 1], [-2, -3, 2], [1, -2, -2]], "nearest_image_Å": 12.6}, "run_times": ["a rough start in PBEsol or PBEsol+U, an HSE06 relaxation, and the couplings in HSE06 and then in the three other methods, and in PBEsol on a mesh, in VASP (156 atoms): 6,147 s on 32 vCPUs (AMD EPYC)."]}